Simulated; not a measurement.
{"material": "amorphous Sn₅₂Ga₂₈In₂₀ oxide", "nominal_atomic_percent": {"Ga": 10.14, "In": 7.25, "O": 63.77, "Sn": 18.84}, "how_its_cells_were_made": "The learned potential PET-MAD-S 1.6 cooled 6 melts of about 101 atoms (starting temperature 3300 to 3900 K) at 73 to 85 K/ps, with its pressure corrected to DFT's, to 45% of their starting temperature, and then to 300 K in a few ps. VASP, in r²SCAN+rVV10 without spin, then relaxed each glass's atoms and volume at 0 K. Springs kept the hot anions from pairing. So fast a quench leaves more disorder than a real glass has, and the composition may really crystallise or unmix.", "cells": 6, "density": {"method": "The volume that VASP's r²SCAN+rVV10 gave after the learned potential's quench.", "known_error": "It was 4% from the measured density (root mean square) in 45 oxide glasses and dense films.", "g_per_cm3": 6.38}, "thermal_conductivity": {"method": "Calculated by the harmonic theory of Allen and Feldman, in r²SCAN+rVV10 without spin, by our plane-wave PAW DFT code. That relaxed each cell's atoms again at its volume, to 0.003 eV/Å, and found its force constants by perturbation theory, at 500 eV and Γ. They were interpolated to 4×4×4 wavevectors, with the long-ranged forces of the Born charges. A mode's diffusivity sums its couplings to the others by the heat flux, and we gave that sum's delta function a Gaussian's standard deviation of 1 to 1.1 meV, which is four spacings of the lower half of the modes. The modes have Bose–Einstein statistics, and the structure is frozen at every temperature. Anharmonicity, the long free paths of sound waves, any electrons' heat and a film's interfaces are left out.", "known_error": "It usually reads low, and it failed its check on films. For about 55 bulk oxide glasses at room temperature, it gave a median 0.8 of the measured value, and 0.65 to 1.1 for eight in ten. About a quarter of those were measured as diffusivities, which we multiplied by our own heat capacities. For 19 oxide and nitride films the median was 0.8 too, but that range was 0.5 to 1.6, and it predicted the changes between one laboratory's films no better than assuming none. In–Zn and In–Ga–Zn oxides read 0.45 to 0.75, and no oxide of Hf or Zr could be checked. Other temperatures are nearly unchecked, and the cold values can be much lower still, as Si₃N₄'s was at 100 K.", "numerical_tests": "In tests on three to fourteen oxide cells each, other k-points, a higher cutoff or HSE06 moved the value at 300 K by under 2%. Twice the atoms moved Al₂O₃'s by 2%, and SiO₂'s by −1 ± 8%. VASP's force constants, with our own sum, agreed within 3% in two cells.", "at_300_k_w_per_m_k": 0.841, "its_standard_error_over_the_cells": 0.01, "by_cell_at_300_k_w_per_m_k": {"1": 0.848, "2": 0.831, "3": 0.869, "4": 0.866, "5": 0.838, "6": 0.793}, "thermal_diffusivity_at_300_k_mm2_per_s": 0.335, "by_temperature_w_per_m_k": {"100 K": 0.453, "150 K": 0.606, "200 K": 0.713, "250 K": 0.788, "300 K": 0.841, "400 K": 0.906, "500 K": 0.942, "600 K": 0.963}}, "minimum_thermal_conductivity": {"method": "Cahill and Pohl's formula, for comparison, with the speeds of sound from Voigt's averages of VASP's r²SCAN+rVV10 elastic constants. For those a learned potential proposed how the ions follow a strain.", "known_error": "For about 75 oxides and nitrides, the value at 300 K was a median 1.0 times the measured one, and 0.7 to 1.6 for eight in ten. Such cells' Young's moduli average about a fifth under the measured ones, so the speeds are probably a tenth low.", "longitudinal_and_transverse_speeds_km_per_s": [5.39, 2.76], "at_300_k_w_per_m_k": 0.99, "at_high_temperature_w_per_m_k": 1.1}, "thermodynamics": {"method": "Our harmonic sums over the same r²SCAN+rVV10 modes of our DFT code, at constant volume.", "known_error": "They weren't checked against measurements. They leave out anharmonicity, expansion, the glass transition and the configurational entropy.", "heat_capacity_j_per_g_k": {"100 K": 0.164, "150 K": 0.246, "200 K": 0.31, "250 K": 0.358, "300 K": 0.393, "400 K": 0.439, "500 K": 0.464, "600 K": 0.48}, "vibrational_entropy_at_300_k_j_per_k_and_mole_of_atoms": 19.8, "zero_point_energy_mev_per_atom": 68.1}, "vibrations": {"method": "Our sums over the same harmonic r²SCAN+rVV10 modes and Allen–Feldman diffusivities of our DFT code, with the cells pooled. A participation ratio is 1 where all atoms share a mode's energy equally.", "known_error": "They weren't checked against measurements. In four cells of various glasses, VASP's wavenumbers agreed within about 5 cm⁻¹ (root mean square). So small a cell describes the lowest band poorly, and overstates a localised mode's participation ratio.", "columns": ["per cent of the modes", "their mean diffusivity in mm²/s", "per cent of the conductivity at 300 K", "their mean participation ratio at Γ", "per cent of the infrared intensity at Γ, by the Born charges of every cell"], "by_wavenumber_per_cm": {"0 to 50": [1.3, 1.089, 5.7, 0.17, 0.2], "50 to 100": [7.1, 0.534, 14.8, 0.26, 0.9], "100 to 150": [10.2, 0.453, 17.7, 0.31, 1.9], "150 to 200": [9.8, 0.408, 14.8, 0.38, 3.6], "200 to 250": [9.5, 0.331, 11.3, 0.4, 7.3], "250 to 300": [8.3, 0.265, 7.5, 0.4, 7.2], "300 to 350": [6.5, 0.22, 4.7, 0.35, 8.5], "350 to 400": [5.2, 0.209, 3.3, 0.27, 8.5], "400 to 450": [5.5, 0.217, 3.4, 0.24, 11.6], "450 to 500": [6.5, 0.261, 4.4, 0.27, 13.8], "500 to 550": [6.4, 0.267, 4.1, 0.27, 12.0], "550 to 600": [5.5, 0.252, 3.0, 0.25, 8.2], "600 to 650": [5.1, 0.234, 2.3, 0.22, 6.2], "650 to 700": [5.1, 0.191, 1.7, 0.19, 4.8], "700 to 750": [4.2, 0.134, 0.9, 0.13, 3.0], "750 to 800": [2.9, 0.074, 0.3, 0.07, 2.1], "800 to 850": [0.8, 0.02, 0.0, 0.03, 0.3]}}, "dielectric_response": {"method": "Perturbation theory in r²SCAN+rVV10 by our DFT code, on a shifted 2×2×2 mesh, with the ions' part from the harmonic modes at Γ. One soft mode can dominate that part in a cell, so these are medians over every cell.", "known_error": "These weren't themselves checked against measurements. In 356 oxide cells both constants were a median 2% above those of a method in VASP, whose static constant erred by about 25% against measured oxides. That one was 1.6 to 1.8 times too high for five of nine films with much La or Zr, and only 0.4 to 0.6 of the four highest measured constants, those of Nb₂O₅, SrTa₂O₆, LaLuO₃ and a bismuth borate.", "electronic_dielectric_constant": 4.18, "static_dielectric_constant": 13.7, "mean_born_charges_e": {"Ga": 3.08, "In": 3.37, "O": -2.07, "Sn": 4.07}}, "run_times": ["r²SCAN+rVV10 relaxation, perturbation theory with a field and Allen–Feldman sums in our DFT code, 6 runs (97 to 102 atoms): 613 to 712 s each on 16 vCPUs (AMD EPYC, Intel Xeon)."]}